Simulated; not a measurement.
{"material": "amorphous Si₆₇Nb₂₁Zr₁₂ oxide", "family": "optical oxide films and glasses", "design": {"base": "Si", "second": "Nb", "second_percent": 21, "third": "Zr", "third_percent": 12, "fourth": null, "fourth_percent": 0}, "nominal_atomic_percent": {"Nb": 6.76, "O": 67.79, "Si": 21.58, "Zr": 3.86}, "method": "One cell of this glass, which learned potentials quenched from the melt and DFT then relaxed. One cell's values scatter about the glass's. Springs kept the hot anions from pairing. So fast a quench leaves more disorder than a real glass has, and the composition may really crystallise or unmix. VASP then calculated the cells in r²SCAN+rVV10 at one k-point, without spin. A cell counts as relaxed if no force is over 0.15 eV/Å. A learned potential proposes how the ions follow a strain or a field, and directions in which it slides are pinned. That can leave one cell's modulus a fifth too high. The moduli are Voigt's averages, an upper bound. Neighbours are counted within 1.32 times the cation's usual distance to its three nearest anions, and their means are over the cations. The mean bond length averages each kind of bond's median. The formation energy is from the elements' crystals and molecules, whose runs had their own cutoff and k-meshes, with no correction. The electrons' responses are plain r²SCAN's. The spectrum is of independent electrons on a finer mesh, with the empty bands raised by HSE06's shift. Tauc's line is fitted where α is 30,000 to 200,000 per cm, and no gap is given where it ends well below the cells' lowest transitions. The index is at 633 nm, from ε∞ in a finite field, with that spectrum's dispersion.", "check_against_measurements": {"summary": "Against measurements on dense films and bulk glasses of oxides and oxynitrides, this method's mean error, and its root-mean-square error in a change, were: density 1% low and 5% (45 cases); Young's modulus 18% low and 21% (29 cases); index 1% high and 3% (34 cases); dielectric constant κ 3% low and 37% (76 cases); Tauc gap 13% low and 23% (31 cases, and 1 with no value). Over amorphous materials of all sorts, they were 1% high and 2% for 50 bond lengths, and 1% high and 13% for 53 coordination numbers. No formation energy or thermal conductivity was compared.", "properties": {"density": {"bar": "met", "least_change_taken_as_resolved": "12%"}, "Young's modulus": {"bar": "missed, with an error in a change of 21% (23% among films), against a bar of 11% and 64% for predicting no change", "least_change_taken_as_resolved": "26%"}, "refractive index": {"bar": "missed, with an error in a change of 4.1% among films, against a bar of 3.5% and 19% for predicting no change", "least_change_taken_as_resolved": "7%"}, "dielectric constant κ": {"bar": "missed, with an error in a change of 37% (45% among films), against a bar of 15% and 90% for predicting no change", "least_change_taken_as_resolved": "57%"}, "Tauc gap": {"bar": "missed, with an error in a change of 23%, against a bar of 9% and 39% for predicting no change", "least_change_taken_as_resolved": "26%"}, "mean bond length": {"bar": "missed, with an error in a change of 2.7% among films, against a bar of 2% and 22% for predicting no change", "least_change_taken_as_resolved": "4%"}, "mean coordination number": {"bar": "missed, with an error in a change of 13% (15% among films), against a bar of 10% and 69% for predicting no change", "least_change_taken_as_resolved": "17%"}}}, "atoms_in_the_cell": {"Nb": 8, "O": 70, "Si": 21, "Zr": 4}, "density_g_per_cm3": 3.018, "youngs_modulus_gpa": 57.475, "mean_coordination": 4.364, "mean_bond_length_angstrom": 1.757, "formation_energy_ev_per_atom": -2.991, "bulk_modulus_gpa": 39.236, "shear_modulus_gpa": 22.883, "failures": [], "structure_from_the_learned_potential": {"cubic_cell_side_angstrom": 11.66, "positions_angstrom": {"Nb": [[1.911, 3.787, 0.258], [9.178, 9.73, 2.367], [2.177, 8.23, 2.27], [7.645, 0.392, 0.064], [4.899, 10.403, 1.568], [9.005, 10.416, 5.596], [7.699, 2.797, 7.706], [10.764, 1.296, 9.297]], "O": [[8.483, 9.335, 4.073], [4.694, 0.813, 5.228], [4.765, 5.298, 7.221], [9.075, 6.727, 7.661], [10.874, 2.068, 4.511], [3.185, 4.168, 3.861], [5.513, 6.432, 11.65], [10.147, 2.108, 2.03], [10.447, 5.667, 9.663], [8.311, 9.649, 7.186], [3.913, 8.952, 2.316], [0.576, 0.652, 2.694], [5.196, 5.019, 2.22], [10.817, 6.521, 0.538], [7.547, 4.627, 7.442], [1.834, 8.28, 0.599], [6.82, 2.764, 9.451], [3.641, 10.011, 5.371], [11.099, 4.832, 4.203], [3.092, 11.628, 3.359], [11.274, 3.737, 6.778], [3.367, 4.934, 0.347], [1.338, 9.739, 3.182], [4.819, 1.43, 10.556], [3.977, 0.507, 7.706], [8.203, 0.262, 5.644], [2.694, 11.592, 9.848], [11.05, 1.161, 6.89], [2.461, 1.998, 11.556], [9.708, 6.681, 3.039], [6.215, 1.893, 7.013], [3.605, 11.364, 0.565], [9.926, 11.406, 3.463], [8.258, 2.163, 0.226], [10.437, 11.166, 9.146], [10.716, 1.625, 11.174], [3.835, 2.9, 6.712], [1.611, 8.428, 6.322], [10.745, 8.805, 1.939], [8.09, 8.565, 1.476], [0.604, 2.358, 8.943], [1.171, 11.655, 5.11], [7.542, 8.538, 9.922], [10.859, 10.359, 6.19], [10.019, 4.082, 0.135], [5.064, 5.954, 4.656], [4.333, 3.646, 9.228], [3.028, 6.458, 2.965], [6.173, 0.282, 1.116], [4.188, 7.719, 6.459], [0.11, 6.585, 7.728], [0.935, 4.456, 10.557], [8.953, 2.691, 6.268], [5.606, 3.748, 11.564], [7.762, 11.334, 10.035], [8.769, 5.688, 5.289], [1.338, 11.373, 7.665], [10.945, 7.246, 5.359], [2.318, 4.661, 7.975], [1.583, 5.963, 5.507], [8.924, 11.095, 0.993], [10.322, 8.373, 9.233], [8.388, 6.161, 11.323], [3.252, 9.674, 7.962], [0.628, 6.866, 2.704], [5.825, 9.361, 0.437], [1.059, 4.011, 1.843], [6.694, 6.872, 6.462], [9.269, 2.251, 8.793], [5.481, 10.713, 3.429]], "Si": [[10.746, 1.136, 3.179], [0.297, 11.503, 6.447], [5.407, 2.914, 10.195], [10.854, 7.171, 2.0], [4.982, 5.07, 0.608], [10.546, 2.503, 6.031], [3.163, 8.943, 6.508], [3.815, 4.132, 7.765], [10.37, 6.941, 8.584], [9.867, 5.6, 11.262], [4.272, 11.163, 4.4], [2.822, 11.203, 8.294], [9.813, 2.54, 0.521], [4.665, 1.517, 6.658], [10.132, 6.072, 4.502], [4.183, 5.367, 3.441], [0.687, 7.083, 6.197], [5.147, 6.467, 6.183], [8.028, 6.005, 6.684], [1.511, 11.302, 3.553], [3.4, 0.769, 11.037]], "Zr": [[7.057, 7.684, 11.576], [8.82, 9.759, 9.064], [1.385, 5.097, 3.667], [0.511, 4.324, 8.498]]}}, "structure_relaxed_by_dft": {"cubic_cell_side_angstrom": 11.573, "positions_angstrom": {"Nb": [[1.855, 3.741, 0.308], [9.107, 9.572, 2.361], [2.295, 8.089, 2.134], [7.289, 0.156, 0.113], [4.911, 10.481, 1.642], [8.976, 10.34, 5.549], [7.683, 2.817, 7.59], [10.71, 1.267, 9.179]], "O": [[8.429, 9.212, 4.077], [4.549, 0.911, 5.143], [4.752, 5.283, 7.309], [9.014, 6.795, 7.617], [10.848, 2.049, 4.399], [3.154, 4.077, 3.858], [5.385, 6.48, 0.079], [9.98, 2.015, 1.971], [10.298, 5.573, 9.581], [8.258, 9.575, 7.113], [4.055, 8.801, 2.005], [0.594, 0.618, 2.553], [5.194, 4.935, 2.242], [10.72, 6.329, 0.537], [7.552, 4.654, 7.42], [1.858, 8.005, 0.487], [6.786, 2.77, 9.321], [3.565, 9.979, 5.381], [10.989, 4.817, 4.195], [3.139, 11.481, 3.232], [11.253, 3.724, 6.69], [3.317, 4.885, 0.402], [1.424, 9.607, 3.011], [4.892, 1.377, 10.56], [4.06, 0.519, 7.652], [8.206, 0.301, 5.609], [2.688, 0.011, 9.756], [11.013, 1.157, 6.768], [2.504, 2.0, 11.517], [9.658, 6.695, 3.007], [6.172, 1.997, 6.842], [3.541, 11.206, 0.541], [9.911, 11.246, 3.434], [8.092, 1.873, 0.154], [10.366, 11.061, 8.989], [10.626, 1.58, 11.05], [3.724, 2.931, 6.706], [1.572, 8.415, 6.335], [10.684, 8.722, 1.776], [7.975, 8.382, 1.551], [0.646, 2.327, 8.852], [1.189, 11.53, 4.956], [7.394, 8.475, 9.809], [10.83, 10.25, 6.133], [9.697, 3.956, 0.084], [5.065, 5.787, 4.718], [4.246, 3.543, 9.232], [3.077, 6.394, 3.006], [5.927, 0.564, 1.366], [4.11, 7.642, 6.379], [0.094, 6.574, 7.717], [0.829, 4.371, 10.538], [8.921, 2.738, 6.137], [5.623, 3.794, 11.464], [7.621, 11.233, 9.923], [8.672, 5.734, 5.251], [1.422, 11.328, 7.52], [10.862, 7.246, 5.331], [2.283, 4.727, 8.025], [1.575, 5.94, 5.507], [8.674, 10.916, 1.044], [10.224, 8.311, 9.334], [8.259, 6.171, 11.22], [3.288, 9.608, 7.962], [0.674, 6.8, 2.655], [6.147, 9.799, 0.4], [0.998, 3.932, 1.891], [6.623, 6.897, 6.48], [9.25, 2.275, 8.671], [5.46, 10.556, 3.528]], "Si": [[10.679, 1.084, 3.093], [0.348, 11.413, 6.325], [5.418, 2.888, 10.144], [10.816, 7.098, 1.937], [4.933, 5.053, 0.641], [10.513, 2.508, 5.916], [3.128, 8.889, 6.51], [3.751, 4.131, 7.802], [10.282, 6.923, 8.591], [9.697, 5.492, 11.173], [4.227, 11.099, 4.414], [2.871, 11.157, 8.222], [9.598, 2.39, 0.454], [4.618, 1.592, 6.587], [10.044, 6.081, 4.472], [4.191, 5.256, 3.474], [0.67, 7.06, 6.193], [5.105, 6.404, 6.207], [7.971, 6.046, 6.664], [1.532, 11.172, 3.402], [3.415, 0.766, 10.982]], "Zr": [[6.955, 7.689, 11.502], [8.717, 9.699, 9.006], [1.37, 5.05, 3.678], [0.468, 4.3, 8.466]]}}, "run_times": ["melt and quench on the learned potential PET-MAD-S 1.6 (with VASP's single points, to correct its pressure), 6 runs (96 to 103 atoms): 3,227 to 9,512 s each on 4 vCPUs (AMD EPYC, Intel Xeon).", "r²SCAN+rVV10 relaxation in VASP, 6 runs (96 to 103 atoms): 293 to 1,537 s each on 16 vCPUs (AMD EPYC, Intel Xeon).", "r²SCAN response to a field in VASP, 4 runs (96 to 103 atoms): 1,282 to 3,443 s each on 16 vCPUs (AMD EPYC, Intel Xeon).", "r²SCAN response to a field in VASP (again, by damped steps, as the Born charges had missed their sum rule), 3 runs (96 atoms): 1,475 to 3,575 s each on 16 vCPUs (AMD EPYC, Intel Xeon).", "r²SCAN+rVV10 force constants in VASP, 4 runs (96 to 103 atoms): 624 to 1,210 s each on 16 vCPUs (AMD EPYC).", "r²SCAN+rVV10 elastic constants in VASP, 6 runs (96 to 103 atoms): 810 to 1,638 s each on 16 vCPUs (AMD EPYC).", "HSE06 levels in VASP, 4 runs (96 to 103 atoms): 163 to 248 s each on 16 vCPUs (AMD EPYC, Intel Xeon).", "r²SCAN optical spectrum in VASP, 4 runs (96 to 103 atoms): 522 to 1,001 s each on 16 vCPUs (AMD EPYC)."]}